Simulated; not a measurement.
{"material": "amorphous As₃₈Ge₂₉Se₃₃", "nominal_atomic_percent": {"As": 38.0, "Ge": 29.0, "Se": 33.0}, "how_its_cells_were_made": "A learned potential (a NEP) cooled 6 melts of about 100 atoms (starting temperature 1200 K) at 0.7 K/ps, under 0.3 GPa, and another, PET-MAD, annealed them. VASP, in r²SCAN+rVV10 without spin, then relaxed each glass's atoms and volume at 0 K. The melts were cooled under a load, which was chosen to bring six trial glasses near their measured densities. So fast a quench leaves more disorder than a real glass has, and the composition may really crystallise or unmix.", "cells": 6, "density": {"method": "The volume that VASP's r²SCAN+rVV10 gave after the learned potential's quench.", "known_error": "It was about 4% under the measured density in 32 chalcogenide glasses and films.", "g_per_cm3": 4.75}, "thermal_conductivity": {"method": "Calculated by the harmonic theory of Allen and Feldman, in r²SCAN+rVV10 without spin, by our plane-wave PAW DFT code. That relaxed each cell's atoms again at its volume, to 0.003 eV/Å, and found its force constants by perturbation theory, at 300 eV and Γ. They were interpolated to 4×4×4 wavevectors, with the long-ranged forces of the Born charges. Those forces are left out in cells 3, 4 and 5, where the filled and empty levels at that k-point, which may be a defect's, lie within 0.5 eV, and the levels there are smeared by 0.05 eV. A mode's diffusivity sums its couplings to the others by the heat flux, and we gave that sum's delta function a Gaussian's standard deviation of 0.44 to 0.46 meV, which is four spacings of the lower half of the modes. The modes have Bose–Einstein statistics, and the structure is frozen at every temperature. Anharmonicity, the long free paths of sound waves, any electrons' heat and a film's interfaces are left out.", "known_error": "It usually reads low, and it failed its check on changes. For about 35 chalcogenide glasses and films at room temperature, it gave a median of about 0.75 of the measured value, and 0.6 to 1.15 for eight in ten. Most bulk selenides read about 0.7, as did Ge₂Sb₂Te₅, the best-measured film, while one laboratory's films and two Te-rich glasses mostly read high. It followed the changes among bulk Ge–Ga–Se glasses, but among like tellurides it did worse than assuming none. Other temperatures are unchecked, and many such glasses soften or crystallise below 600 K.", "numerical_tests": "In tests on about ten chalcogenide cells, another k-point moved the value at 300 K by up to 4%, and the recommended 500 eV by about 1% at most. Leaving out the Born charges' forces lowered it by 2 to 6%. VASP's force constants, with our own sum, gave 7% more in one cell. Twice the atoms moved GeSe₂'s by −1 ± 3%.", "at_300_k_w_per_m_k": 0.19, "its_standard_error_over_the_cells": 0.003, "by_cell_at_300_k_w_per_m_k": {"1": 0.184, "2": 0.195, "3": 0.179, "4": 0.203, "5": 0.192, "6": 0.187}, "thermal_diffusivity_at_300_k_mm2_per_s": 0.128, "by_temperature_w_per_m_k": {"100 K": 0.168, "150 K": 0.18, "200 K": 0.186, "250 K": 0.189, "300 K": 0.19, "400 K": 0.192, "500 K": 0.192, "600 K": 0.193}}, "minimum_thermal_conductivity": {"method": "Cahill and Pohl's formula, for comparison, with the speeds of sound from Voigt's averages of VASP's r²SCAN+rVV10 elastic constants. For those a learned potential proposed how the ions follow a strain.", "known_error": "It reads high. For about 35 chalcogenides, the value at 300 K was a median 1.3 times the measured one, and 1.1 to 2.1 for eight in ten. Such cells' Young's moduli average about 14% under the measured ones, so the speeds are probably a little low.", "longitudinal_and_transverse_speeds_km_per_s": [2.92, 1.64], "at_300_k_w_per_m_k": 0.38, "at_high_temperature_w_per_m_k": 0.39}, "thermodynamics": {"method": "Our harmonic sums over the same r²SCAN+rVV10 modes of our DFT code, at constant volume.", "known_error": "They weren't checked against measurements. They leave out anharmonicity, expansion, the glass transition and the configurational entropy.", "heat_capacity_j_per_g_k": {"100 K": 0.22, "150 K": 0.269, "200 K": 0.292, "250 K": 0.305, "300 K": 0.312, "400 K": 0.32, "500 K": 0.323, "600 K": 0.325}, "vibrational_entropy_at_300_k_j_per_k_and_mole_of_atoms": 38.2, "zero_point_energy_mev_per_atom": 28.4}, "vibrations": {"method": "Our sums over the same harmonic r²SCAN+rVV10 modes and Allen–Feldman diffusivities of our DFT code, with the cells pooled. A participation ratio is 1 where all atoms share a mode's energy equally.", "known_error": "They weren't checked against measurements. In four cells of various glasses, VASP's wavenumbers agreed within about 5 cm⁻¹ (root mean square). So small a cell describes the lowest band poorly, and overstates a localised mode's participation ratio.", "columns": ["per cent of the modes", "their mean diffusivity in mm²/s", "per cent of the conductivity at 300 K", "their mean participation ratio at Γ", "per cent of the infrared intensity at Γ, by the Born charges of cells 1, 2 and 6"], "by_wavenumber_per_cm": {"0 to 20": [0.7, 1.095, 6.4, 0.18, 0.0], "20 to 40": [5.7, 0.38, 17.9, 0.43, 1.4], "40 to 60": [8.9, 0.273, 19.9, 0.46, 2.3], "60 to 80": [10.3, 0.217, 18.3, 0.49, 3.1], "80 to 100": [10.6, 0.166, 14.2, 0.48, 3.8], "100 to 120": [8.7, 0.126, 8.9, 0.47, 4.1], "120 to 140": [5.8, 0.074, 3.4, 0.33, 3.0], "140 to 160": [2.7, 0.03, 0.6, 0.13, 5.0], "160 to 180": [4.6, 0.034, 1.2, 0.17, 5.7], "180 to 200": [5.2, 0.031, 1.3, 0.17, 8.6], "200 to 220": [6.2, 0.027, 1.3, 0.17, 10.7], "220 to 240": [8.8, 0.032, 2.1, 0.21, 16.2], "240 to 260": [10.0, 0.035, 2.5, 0.23, 17.5], "260 to 280": [7.2, 0.028, 1.5, 0.14, 10.6], "280 to 300": [3.9, 0.018, 0.5, 0.09, 6.9], "300 to 320": [0.7, 0.004, 0.0, 0.04, 1.1]}}, "dielectric_response": {"method": "Perturbation theory in r²SCAN+rVV10 by our DFT code, on one shifted k-point, with the ions' part from the harmonic modes at Γ. One soft mode can dominate that part in a cell, so these are medians over cells 1, 2 and 6.", "known_error": "These weren't checked against measurements, and defect levels in a quenched cell's gap can inflate them. In 99 chalcogenide cells the electronic constant was a median 6% above that of a method in VASP, and the static one 9%. In cells 1, 2 and 6, the program warned that the k-points may be too few for this response.", "electronic_dielectric_constant": 12.2, "static_dielectric_constant": 18.0, "mean_born_charges_e": {"As": -0.04, "Ge": 2.01, "Se": -1.72}}, "run_times": ["r²SCAN+rVV10 relaxation, perturbation theory with a field and Allen–Feldman sums in our DFT code, 3 runs (100 atoms): 837 to 1,021 s each on 16 vCPUs (AMD EPYC).", "r²SCAN+rVV10 relaxation, perturbation theory and Allen–Feldman sums in our DFT code, 3 runs (100 atoms): 730 to 819 s each on 16 vCPUs (AMD EPYC)."]}